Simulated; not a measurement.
{"formula": "LiBa3Ru2O9", "space_group": "Cmcm", "property": "electric field gradients and quadrupole couplings", "method": {"name": "r²SCAN", "program": "dft", "known_error": "In our tests on 74 crystals, none a known magnet or with a U, 83 quadrupole couplings lay typically 10% from the measured ones, but small ones can be far off, and in four salts with nearly degenerate d orbitals Fe's Mössbauer splittings were mostly 1.6 to 3 times too large."}, "notes": ["The gradients are for atoms at rest. Vzz is the tensor's principal value of largest size. A coupling is the size of eQVzz/h, for the isotope's tabulated quadrupole moment Q (Stone, IAEA, INDC(NDS)-0833, 2021). A site's number counts its element's sites in the structure's order.", "The gradients are those of the magnetic state, whose order, uneven filling of the orbitals or slight distortion can give a site a gradient or an asymmetry that the structure's symmetry forbids. Where it makes a site's atoms differ, the largest is given. An NQR line leaves out the hyperfine field of that order, which would split it.", "The remaining notes are on the crystal's structure and ground state.", "r²SCAN can choose the wrong magnetic order, or give one to a crystal that really has none."], "caution": "Some of these results are doubtful; see the notes after them.", "values": {"sites": {"Li": {"Vzz_1e21_V_per_m2": 0.049, "asymmetry": 0.85, "Vzz_axis": "at 79° to its shortest bond (to O)", "isotope": "7Li", "quadrupole_coupling_size_MHz": 0.048, "highest_NQR_line_MHz": 0.026}, "Ba1": {"Vzz_1e21_V_per_m2": 1.37, "asymmetry": 0.81, "isotope": "137Ba", "quadrupole_coupling_size_MHz": 7.8, "highest_NQR_line_MHz": 4.31}, "Ba2": {"Vzz_1e21_V_per_m2": 3.54, "asymmetry": 0.27, "isotope": "137Ba", "quadrupole_coupling_size_MHz": 20.2, "highest_NQR_line_MHz": 10.2}, "Ru": {"Vzz_1e21_V_per_m2": -6.33, "asymmetry": 0.33, "isotope": "101Ru", "quadrupole_coupling_size_MHz": 70.4, "highest_NQR_line_MHz": 20.7}, "O1": {"Vzz_1e21_V_per_m2": -6.31, "asymmetry": 0.06, "isotope": "17O", "quadrupole_coupling_size_MHz": 3.91, "highest_NQR_line_MHz": 1.17}, "O2": {"Vzz_1e21_V_per_m2": 6.27, "asymmetry": 0.0, "isotope": "17O", "quadrupole_coupling_size_MHz": 3.88, "highest_NQR_line_MHz": 1.16}, "O3": {"Vzz_1e21_V_per_m2": -6.6, "asymmetry": 0.1, "isotope": "17O", "quadrupole_coupling_size_MHz": 4.09, "highest_NQR_line_MHz": 1.22}, "O4": {"Vzz_1e21_V_per_m2": 5.27, "asymmetry": 0.97, "isotope": "17O", "quadrupole_coupling_size_MHz": 3.27, "highest_NQR_line_MHz": 0.868}}}, "structure": {"cell": {"a": 5.774, "b": 10.067, "c": 14.117}, "sites": [["Li", "4a", 0, 0, 0], ["Ba", "4c", 0, 0.0129, 0.25], ["Ba", "8f", 0, 0.325, 0.5905], ["Ru", "8f", 0, 0.3452, 0.1514], ["O", "4c", 0, 0.4952, 0.25], ["O", "8f", 0, 0.1854, 0.083], ["O", "8g", 0.2212, 0.2692, 0.25], ["O", "16h", 0.2418, 0.4207, 0.0856]], "relaxed_in": "r²SCAN", "starting_structure": "a measured one from the Crystallography Open Database"}, "ground_state": {"method": "r²SCAN", "program": "dft", "energy_above_hull_meV_per_atom": 0, "magnetic_order": "antiferromagnetic", "kind_of_order_is_decided_in_this_method": false}, "notes_on_the_results": {"notes": ["Where the asymmetry is near 1, Vzz's sign and axis say little.", "The remaining notes are on the crystal's structure and ground state.", "The crystal's relaxation began in space group P6_3/mmc with 30 atoms in the primitive cell, and didn't keep that symmetry.", "The magnetic order is undecided, since the states that were compared may fill their orbitals differently.", "Against the structure on which the magnetic orders were first compared, the lowest one's relaxation shifts atoms by up to 0.13 Å.", "Without a U, the gap in r²SCAN of a compound with moments on an open d shell can be several times too narrow.", "The ground state leaves out spin–orbit coupling, which is strong on Ru, and can change or remove the moments, and with them the order and any gap."]}, "run_times": {"this_property": ["r²SCAN single point with electric field gradients (60 atoms, 48 k-points, spin-polarised): 97 s on 16 vCPUs (AMD EPYC)."]}}